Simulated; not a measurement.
{"formula": "Ga7AlP8", "space_group": "F-43m", "property": "point defect", "of": {"defect": "Ga on Al's site"}, "method": {"name": "DD-RSH-CAM supercell at one k-point, with the atoms held where r²SCAN left them after a search in PBEsol, and corrected for its size", "program": "VASP 6.6.1, with our DFT code for the band gap and the permittivities, and pydefect 0.10.1 for the correction", "known_error": "This sort of defect wasn't checked systematically, but donors' levels deeper than 0.1 eV were 0.4 eV from measured ones on average, and anion vacancies' 0.2 eV."}, "notes": ["An electron that might trap itself beside it wasn't sought. Only the nearest neighbours are listed, so longer bonds may be left out.", "The remaining notes are on the crystal's structure and ground state.", "The gap in r²SCAN is typically 20 to 30% too narrow, by our tests."], "structure": {"cell": {"a": 10.912}, "sites": [["Ga", "4a", 0, 0, 0], ["Ga", "24g", 0.0001, 0.25, 0.25], ["Al", "4b", 0.5, 0.5, 0.5], ["P", "16e", 0.375, 0.375, 0.375], ["P", "16e", 0.875, 0.875, 0.875]], "relaxed_in": "r²SCAN", "starting_structure": "an ordered model of a disordered alloy, made by putting other elements into a structure from the Materials Project or the Crystallography Open Database and relaxing it with the learned potential PET-OMat"}, "values": {"host_band_gap_eV": 2.33, "stable_charges": [0], "transition_levels": []}, "ground_state": {"method": "r²SCAN", "program": "our DFT code", "energy_above_hull_meV_per_atom": 2, "magnetic_order": "none"}, "notes_on_the_results": {"notes": ["Charges from +2 to −2 were calculated, in a supercell of 64 atoms whose images lie 10.9 Å apart. There, at one mean-value k-point, away from Γ, VASP relaxed 14 defect structures with PBEsol, and then, with r²SCAN, the best at each charge that the defect held. A relaxation stops, often at its first step in the second functional, once it is predicted to gain under 4 meV more in the first or 8 meV in the second, and that gain is counted. One that runs out of steps may have up to 50 meV left. The size correction (after Kumagai and Oba) uses a static permittivity of 11.2.", "VASP then ran DD-RSH-CAM on one of the defect's structures and on the perfect cell, with the atoms held. Those are the states that were stable in r²SCAN or might become so, and the hybrid hasn't tested any other charge. The valence-band top is the perfect cell's highest level, moved by r²SCAN's step from its k-point to the true top, and the gap of 2.3 eV is DD-RSH-CAM's by our DFT code. DD-RSH-CAM's share of exact exchange falls from 100% at short range to 11% at long range, which is the inverse of the crystal's electronic permittivity, and is half way between at 0.4 Å.", "The defect is neutral at every Fermi level, with no level found in the gap. No positive state was found to be stable in the gap. No negative state was found to be stable in the gap.", "Counting from the valence-band top, the study from r²SCAN's energies, in HSE06's gap of 2.3 eV, has no level in the gap.", "At a charge of 0, it has 4 P at 2.37 Å, where Al had 4 P at 2.36 Å."]}, "run_times": {"this_property": ["Our DFT code, r²SCAN DFPT permittivity and Born charges with their ground state (16 atoms, 4×4×4 k-mesh, 4×4×4 k-mesh for the density and further k-points of its own for the field's response): 19 s on 16 vCPUs (AMD EPYC).", "Our DFT code, RPA@r²SCAN dielectric matrix at one q-point with its ground state (16 atoms, 1 k-point, 1,355 empty bands, 150 eV screening cutoff): 18 s on 16 vCPUs (AMD EPYC).", "Our DFT code, DD-RSH-CAM single point (16 atoms, 3×3×3 k-mesh): 26 s on 16 vCPUs (AMD EPYC).", "Our DFT code, DD-RSH-CAM's screened stand-in single point with band energies (16 atoms, 3×3×3 k-mesh, bands at 2 k-points): 34 s on 16 vCPUs (AMD EPYC).", "Our DFT code, r²SCAN single point (16 atoms, 3×3×3 k-mesh): 6 s on 4 vCPUs (AMD EPYC).", "Our DFT code, HSE06 single point with band energies (16 atoms, 3×3×3 k-mesh, bands at 2 k-points): 29 s on 16 vCPUs (AMD EPYC).", "Our DFT code, r²SCAN single point with band energies (16 atoms, 4×4×4 k-mesh, bands at 4 k-points): 12 s on 4 vCPUs (AMD EPYC).", "Our DFT code, r²SCAN DFPT Γ-point phonons, permittivity and Born charges with their ground state (16 atoms, 4×4×4 k-mesh, 4×4×4 k-mesh for the density and further k-points of its own for the field's response): 49 s on 16 vCPUs (AMD EPYC).", "pydefect, finite-size charge corrections, 14 runs: 2 to 3 s each on 4 vCPUs, summing to 29 s.", "Its runs, timed or not, include those on the perfect crystal, and the semilocal search for the defect's structures."]}}